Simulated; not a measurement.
{"formula": "La7Ge3", "space_group": "P6_3mc", "property": "relaxed structure and formation energy", "method": {"name": "r²SCAN", "program": "dft", "known_error": "On alloys and other crystals with few anions or none in our tests, it missed measured formation enthalpies by 0.05 eV per atom and volumes by 1.5% on average. Its competing phases and elements may have used any of our builds. Put on one zero, their energies agreed within 0.13 meV per atom in nine of ten, but about one magnetic run in fifty ended in another state."}, "notes": ["The hull is built from a list of measured and predicted phases of these elements, in the same method. Most of those were relaxed by a learned potential and then loosely by DFT, which in a few left the potential's cell as it was.", "The states at the Fermi level are averaged over about 0.1 eV.", "A label such as La1 counts that element's sites, in the structure's order.", "The formation energy is relative to double hcp La and diamond Ge.", "Our list of phases has no other structure of this formula, so none was compared.", "r²SCAN can give a metal moments that are too large, or that the real one lacks, and can choose the wrong order."], "values": {"formation_energy_eV_per_atom": -0.696, "energy_above_hull_meV_per_atom": 0, "cohesive_energy_eV_per_atom": 4.61, "band_gap_eV": 0.0, "states_at_fermi_level_per_eV_per_atom": 0.45, "unenhanced_sommerfeld_coefficient_mJ_per_K2_per_mol_of_atoms": 1.05, "density_g_per_cm3": 6.14, "volume_Å3_per_atom": 32.18, "magnetic_order": "antiferromagnetic", "kind_of_order_is_decided_in_this_method": true, "net_moment_μB_per_formula_unit": 0.0, "dimensions_of_bonding": 3, "is_polar": true, "nearest_neighbours_Å": {"La–Ge": 3.11}, "neighbours": {"La1": "3 Ge at 3.15 Å and 9 La (3 at 3.74, 3 at 3.80 and 3 at 4.06 Å)", "La2": "4 Ge (2 at 3.11, 1 at 3.21 and 1 at 3.78 Å) and 11 La at 3.78 to 4.12 Å", "La3": "4 Ge (2 at 3.17 and 2 at 3.59 Å) and 6 La at 3.51 to 3.80 Å", "Ge": "9 La at 3.11 to 3.78 Å"}, "lowest_mixture_of_other_formulas": [{"formula": "La4Ge3", "space_group": "I-43d", "share_of_atoms": 0.7, "formation_energy_eV_per_atom": -0.974, "structure_is_by_analogy": true}, {"formula": "La", "share_of_atoms": 0.3}], "energy_above_that_mixture_meV_per_atom": -14}, "structure": {"cell": {"a": 10.668, "c": 6.53}, "sites": [["La", "2b", "1/3", "2/3", 0], ["La", "6c", 0.1238, 0.8762, 0.1896], ["La", "6c", 0.465, 0.535, 0.4461], ["Ge", "6c", 0.1909, 0.8091, 0.7357]], "relaxed_in": "r²SCAN", "before_relaxation": {"source": "a calculated one from the Alexandria database", "space_group": "P6_3mc", "cell": {"a": 10.713, "c": 6.313}, "sites": [["La", "2b", "1/3", "2/3", 0], ["La", "6c", 0.1262, 0.8738, 0.2138], ["La", "6c", 0.4687, 0.5313, 0.4465], ["Ge", "6c", 0.1905, 0.8095, 0.7367]]}}, "notes_on_the_results": {"notes": ["DFT reaches this structure both by itself and after a learned potential has taken the relaxation's first steps. No distortion of lower symmetry was looked for, except any that an order of spins or orbitals brings, so the crystal may be unstable against one."]}, "run_times": {"relaxation_and_ground_state": ["The learned potential PET-MAD, first guess at the structure, which DFT may not use (20 atoms): 12 s on 4 vCPUs (Intel Xeon).", "r²SCAN single point, 9 runs: from 28 s (20 atoms, 96 k-points, light settings) to 12 min (40 atoms, 48 k-points, spin-polarised, light settings) on 4 vCPUs, summing to 37 min.", "r²SCAN single point, 3 runs (spin-polarised): from 2.3 min to 3.0 min (both of those: 40 atoms, 48 k-points, light settings) on 16 vCPUs, summing to 7.8 min.", "r²SCAN relaxation, 4 runs (20 atoms): from 3.0 min (96 k-points, 5 steps) to 9.3 min (96 k-points, spin-polarised, 7 steps) on 4 vCPUs, summing to 21 min.", "r²SCAN single point with band energies (20 atoms, 200 k-points, bands at 54 k-points, spin-polarised): 9.1 min on 4 vCPUs (Intel Xeon 6975P-C).", "Together these used 6.6 vCPU-hours."]}}